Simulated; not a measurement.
{"material": "amorphous Mo₇₀Ni₃₀", "family": "amorphous metals", "design": {"base": "Mo", "second": "Ni", "second_percent": 30, "third": null, "third_percent": 0, "fourth": null, "fourth_percent": 0}, "nominal_atomic_percent": {"Mo": 70.0, "Ni": 30.0}, "method": "One cell of this glass, which learned potentials quenched from the melt and DFT then relaxed. One cell's values scatter about the glass's. So fast a quench leaves more disorder than a real glass has, and the composition may really crystallise or unmix. VASP then calculated the cells in r²SCAN at one k-point, without spin. A cell counts as relaxed if no force is over 0.15 eV/Å. For the moduli, our DFT code relaxed the atoms of this cell further, to a tolerance of 0.01 eV/Å, in r²SCAN at one k-point, at VASP's volume and with spin treated as in VASP. No atom moved by more than 0.04 Å. Our DFT code then relaxed the atoms again under each of six strains, at ±1%. A cell gives no moduli if an atom then moves by over 0.15 Å. One k-point is coarse for a metal, so a finer mesh could move the moduli either way. The moduli are Voigt's averages, an upper bound. Neighbours are counted within the mean of their solid-angle shells, and their means are over the atoms. The mean bond length averages each kind of bond's median. The formation energy is from the elements' crystals and molecules, whose runs had their own cutoff and k-meshes, with no correction.", "check_against_measurements": {"summary": "Against measurements on amorphous metals, this method's mean error, and its root-mean-square error in a change, were: density 3% high and 9% (31 cases); Young's modulus 9% low and 17% (58 cases, and 2 with no value). Over amorphous materials of all sorts, they were 1% high and 2% for 50 bond lengths, and 1% high and 13% for 53 coordination numbers. No formation energy or thermal conductivity was compared. Magnetisations were compared almost only for alloys rich in Fe, Co and Ni. The spins start parallel, so a dilute alloy can keep a moment here and really be no ferromagnet, as Co₄₅Y₅₅ did, with 0.12 T. Moduli for which DFT relaxed the atoms under strain, as here, weren't compared with measurements. In those that were, a learned potential proposed how the atoms shift, which relaxes them less fully, and so gives stiffer values. So this record's method is probably further below measured moduli, on average, than that comparison shows.", "properties": {"density": {"bar": "missed, with an error in a change of 9%, against a bar of 5.5% and 80% for predicting no change", "least_change_taken_as_resolved": "10%"}, "Young's modulus": {"bar": "unchecked", "least_change_taken_as_resolved": "22%"}}}, "atoms_in_the_cell": {"Mo": 70, "Ni": 30}, "density_g_per_cm3": 9.837, "youngs_modulus_gpa": 138.996, "mean_coordination": 12.78, "mean_bond_length_angstrom": 2.755, "formation_energy_ev_per_atom": 0.213, "bulk_modulus_gpa": 241.857, "shear_modulus_gpa": 49.492, "failures": [], "structure_from_the_learned_potential": {"cubic_cell_side_angstrom": 11.263, "positions_angstrom": {"Mo": [[11.126, 9.965, 10.942], [2.655, 1.071, 8.863], [3.085, 5.05, 2.337], [6.817, 9.342, 9.344], [5.814, 10.347, 4.957], [3.81, 2.572, 2.353], [4.064, 8.348, 1.448], [3.515, 2.62, 6.981], [4.873, 5.44, 6.752], [4.924, 3.933, 0.23], [2.93, 10.387, 11.175], [5.622, 6.362, 1.133], [4.459, 11.098, 2.32], [6.122, 1.694, 3.828], [7.281, 2.572, 10.323], [0.649, 11.005, 8.101], [9.571, 7.192, 6.12], [1.728, 3.49, 4.417], [4.846, 6.434, 3.873], [10.046, 1.259, 7.256], [4.696, 8.095, 10.193], [11.007, 7.792, 1.723], [1.036, 1.147, 10.806], [10.577, 4.021, 6.252], [6.564, 1.907, 1.387], [1.337, 5.712, 9.557], [0.633, 8.178, 4.507], [4.08, 1.577, 11.047], [3.339, 0.872, 4.42], [10.755, 0.643, 1.488], [10.129, 6.586, 10.781], [7.929, 5.329, 7.211], [3.44, 9.081, 4.198], [0.717, 3.17, 1.882], [5.648, 5.467, 9.583], [1.213, 1.624, 6.186], [5.782, 1.563, 6.252], [6.96, 7.204, 5.347], [8.273, 9.53, 4.324], [7.561, 4.644, 0.753], [10.378, 5.449, 8.411], [8.628, 0.892, 3.16], [9.064, 10.339, 8.644], [3.34, 6.798, 8.214], [9.845, 1.352, 9.96], [9.858, 5.015, 1.954], [2.221, 3.524, 11.128], [9.058, 5.194, 4.573], [1.914, 4.606, 6.902], [10.712, 10.028, 3.416], [10.37, 9.59, 6.456], [1.733, 9.917, 2.418], [0.346, 5.654, 3.751], [2.233, 9.084, 8.889], [1.642, 7.983, 11.232], [3.57, 10.932, 6.706], [6.231, 3.524, 8.025], [4.784, 8.479, 6.567], [8.294, 2.596, 5.844], [6.598, 4.359, 5.028], [2.738, 6.485, 5.168], [8.283, 0.005, 0.138], [5.683, 10.872, 11.22], [4.168, 3.759, 4.741], [0.612, 2.975, 8.609], [6.773, 8.825, 0.902], [10.4, 2.829, 3.824], [10.575, 3.88, 10.794], [0.734, 6.909, 6.976], [11.0, 8.315, 8.884]], "Ni": [[8.231, 5.01, 9.681], [7.31, 6.033, 3.06], [1.353, 10.569, 5.199], [8.655, 7.503, 8.591], [7.664, 9.008, 6.832], [3.351, 5.972, 11.014], [9.058, 9.581, 1.754], [5.71, 4.22, 2.647], [0.994, 5.623, 0.948], [5.277, 1.309, 8.815], [9.346, 7.478, 3.533], [9.135, 2.517, 1.15], [6.885, 10.692, 2.479], [6.018, 8.502, 3.249], [8.092, 0.026, 6.049], [6.107, 10.696, 7.441], [6.319, 7.244, 8.044], [8.946, 8.791, 10.725], [7.983, 3.421, 3.087], [2.13, 7.298, 2.62], [7.266, 7.045, 10.466], [3.521, 4.127, 9.054], [10.283, 0.545, 5.002], [2.219, 8.774, 6.446], [8.466, 7.155, 1.314], [4.385, 10.324, 9.033], [0.921, 1.051, 3.614], [2.193, 0.951, 1.63], [9.075, 3.248, 8.351], [7.663, 1.211, 8.189]]}}, "structure_relaxed_by_dft": {"cubic_cell_side_angstrom": 11.269, "positions_angstrom": {"Mo": [[11.187, 9.869, 11.005], [2.713, 1.218, 8.831], [3.162, 5.019, 2.208], [6.86, 9.435, 9.382], [5.792, 10.268, 5.024], [3.853, 2.555, 2.36], [4.045, 8.305, 1.431], [3.648, 2.631, 6.903], [4.811, 5.489, 6.792], [5.118, 3.845, 11.189], [2.982, 10.428, 0.047], [5.609, 6.33, 1.078], [4.447, 10.979, 2.436], [6.154, 1.723, 3.847], [7.408, 2.581, 10.365], [0.613, 11.03, 8.13], [9.332, 7.362, 6.216], [1.748, 3.386, 4.415], [4.809, 6.418, 3.826], [9.98, 1.234, 7.257], [4.653, 8.18, 10.176], [11.036, 7.739, 1.696], [1.114, 1.054, 10.758], [10.564, 3.936, 6.236], [6.604, 1.899, 1.409], [1.284, 5.519, 9.543], [0.622, 8.121, 4.465], [4.113, 1.529, 11.162], [3.407, 0.912, 4.508], [10.777, 0.616, 1.445], [10.216, 6.596, 10.732], [7.854, 5.395, 7.201], [3.39, 9.069, 4.375], [0.726, 3.108, 1.831], [5.476, 5.715, 9.431], [1.159, 1.571, 6.204], [5.85, 1.588, 6.296], [6.845, 7.305, 5.331], [8.29, 9.574, 4.363], [7.614, 4.673, 0.802], [10.3, 5.391, 8.393], [8.652, 0.894, 3.103], [9.182, 10.251, 8.737], [2.976, 6.874, 8.22], [9.934, 1.361, 9.971], [9.896, 5.012, 1.967], [2.313, 3.45, 11.133], [9.219, 5.33, 4.568], [1.922, 4.514, 6.828], [10.737, 9.998, 3.403], [10.431, 9.617, 6.426], [1.691, 9.85, 2.333], [0.495, 5.535, 3.633], [2.423, 9.389, 8.989], [1.741, 7.888, 11.106], [3.401, 10.879, 6.724], [6.24, 3.625, 8.067], [4.602, 8.47, 6.732], [8.282, 2.695, 5.843], [6.645, 4.459, 4.983], [2.685, 6.534, 5.195], [8.305, 11.25, 0.12], [5.732, 10.792, 0.093], [4.2, 3.856, 4.697], [0.573, 2.923, 8.592], [6.809, 8.771, 0.974], [10.436, 2.842, 3.826], [10.574, 3.846, 10.81], [0.451, 6.627, 6.703], [0.007, 8.225, 8.785]], "Ni": [[8.12, 5.023, 9.695], [7.298, 6.121, 3.064], [1.333, 10.525, 5.158], [8.739, 7.522, 8.679], [7.672, 9.205, 6.891], [3.356, 5.925, 10.953], [9.066, 9.6, 1.761], [5.735, 4.185, 2.535], [1.008, 5.578, 0.895], [5.304, 1.522, 8.875], [9.325, 7.558, 3.51], [9.161, 2.525, 1.158], [6.88, 10.698, 2.569], [5.957, 8.534, 3.252], [8.0, 0.137, 6.021], [5.961, 10.736, 7.461], [6.463, 7.373, 7.948], [8.987, 8.763, 10.765], [8.028, 3.44, 3.132], [2.155, 7.261, 2.585], [7.233, 7.082, 10.459], [3.503, 4.097, 8.99], [10.229, 0.549, 4.977], [1.877, 8.754, 6.637], [8.528, 7.116, 1.287], [4.502, 10.577, 9.189], [0.906, 0.991, 3.618], [2.213, 0.929, 1.693], [8.96, 3.221, 8.337], [7.668, 1.011, 8.409]]}}, "run_times": ["tight r²SCAN relaxation in our DFT code, 6 runs (100 atoms): 36 to 254 s each on 16 vCPUs (AMD EPYC, Intel Xeon).", "r²SCAN relaxations in our DFT code at a strain of each sign, 31 runs (100 atoms): 58 to 239 s each on 16 vCPUs (AMD EPYC, Intel Xeon)."]}